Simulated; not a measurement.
{"material": "amorphous Al₀.₉Sn₀.₁O₁.₅₅ on 4H-SiC", "family": "amorphous insulators on GaN and silicon carbide", "design": {"channel": "4H-SiC", "host": "Al", "guest": "Sn", "share": 0.1, "nitrogen": 0}, "what": "one periodic stack of amorphous Al₀.₉Sn₀.₁O₁.₅₅ and 4H-SiC(0001), with two interfaces", "formula": "Al40Sn4C120H24O80Si120", "method": "Quenched from the melt with the learned potential PET-MAD, and partly relaxed in r²SCAN with the channel's inner planes held. The barriers use this stack's line-up, HSE06 edges for the channel, and dielectric-dependent PBE0 edges for the vibrating glass. The channel is two mirrored halves, whose backs are capped with hydrogen and face each other across a gap.", "check_against_measurements": {"summary": "Barriers for holes were compared with 18 photoemission values from three groups, mostly of simple oxides on GaN. A change of insulator within one group's values was 0.63 eV off, against 1.03 eV for predicting no change, but among the metal oxides alone it was hardly better than predicting no change. Barriers for electrons failed the same check (1.6 eV off, no better than no change), and oxynitrides, the interface's own dipole and the other properties are unchecked.", "properties": {"barrier for holes": {"bar": "missed, with an error in a change of 0.63 eV, where 0.5 was allowed and predicting no change gives 1.03", "least_change_taken_as_resolved": "0.65 eV"}}, "failed": {"barrier for electrons": "an error in a change of 1.63 eV, against a bar of 0.50 and 1.60 for predicting no change"}}, "known_limit": "Against 12 measured cases on GaN and SiC, ten of this method's conduction edges were within about 0.8 eV, as often high as low. MgO's was about 3 eV too low, and that of an oxide of Al and Ti 1.5 eV too high. So a change in the barrier for electrons between insulators was no better than predicting none.", "caveats": ["By our own rule, a cell is partly crystallised if its cations' strongest Bragg peak is over half a perfect crystal's. Glassy ones have 0.15 to 0.4 of it, and some lie between.", "The hybrid's gaps of these glasses can miss those of real films by about 2 eV either way. Silica's is 9.9 eV against a measured 8.9 (Afanas'ev and Stesmans, 2000), and MgO's barriers on GaN are 2.3 eV for holes and 0.1 for electrons, against a measured 1.2 and 2.8 (Supardan and colleagues, 2019)."], "against_photoemission": "This very pair wasn't compared. In the check's Al₂O₃ on 4H-SiC, the insulator's conduction edge over the channel's valence edge is 0.82 eV below one group's measured value, and the barrier for holes is 0.71 eV above one group's measured value. This design may miss by another amount.", "quench_ps": 13.8, "partly_crystallised": false, "strongest_bragg_peak_of_the_cations": 0.248, "barriers_ev": {"electrons": null, "holes": null}, "r2scan_gap_at_one_k_point_ev": 0.003, "largest_force_left_ev_angstrom": 0.085, "structure_from_learned_potential": {"lattice_angstrom": [[9.228, 5.328, 0.0], [-9.228, 5.328, 0.0], [0.0, 0.0, 44.367]], "sites_fractional": [["Si", 0.0039, 0.5058, 0.6166], ["Si", 0.1726, 0.8405, 0.6191], ["Si", 0.0005, 0.0022, 0.6166], ["Si", 0.1678, 0.3356, 0.6175], ["Si", 0.3306, 0.6688, 0.6192], ["Si", 0.3355, 0.1704, 0.6181], ["Si", 0.4991, 0.5003, 0.6188], ["Si", 0.6658, 0.8349, 0.6181], ["Si", 0.5023, 0.0016, 0.619], ["Si", 0.6682, 0.3355, 0.6177], ["Si", 0.8311, 0.6717, 0.6195], ["Si", 0.8323, 0.1657, 0.616], ["C", 0.1682, 0.6714, 0.6032], ["C", 0.338, 0.0049, 0.6037], ["C", 0.1682, 0.1697, 0.6025], ["C", 0.3332, 0.5032, 0.6041], ["C", 0.4988, 0.8337, 0.6041], ["C", 0.502, 0.336, 0.6036], ["C", 0.6646, 0.6682, 0.6037], ["C", 0.8323, 0.9996, 0.6026], ["C", 0.6663, 0.1676, 0.603], ["C", 0.8348, 0.5047, 0.6041], ["C", 0.0018, 0.8348, 0.6042], ["C", 0.0002, 0.3352, 0.6032], ["Si", 0.1671, 0.6678, 0.5612], ["Si", 0.3343, 0.0009, 0.5615], ["Si", 0.1671, 0.1672, 0.5609], ["Si", 0.3335, 0.5009, 0.5615], ["Si", 0.4994, 0.833, 0.5616], ["Si", 0.5002, 0.3336, 0.5613], ["Si", 0.6661, 0.6668, 0.5615], ["Si", 0.8329, 0.9996, 0.5607], ["Si", 0.6658, 0.1664, 0.561], ["Si", 0.8335, 0.5013, 0.5615], ["Si", 0.0004, 0.8331, 0.5616], ["Si", 0.0002, 0.3335, 0.5609], ["C", 0.1667, 0.5, 0.5469], ["C", 0.3333, 0.8333, 0.5469], ["C", 0.1667, 1.0, 0.5469], ["C", 0.3333, 0.3333, 0.5469], ["C", 0.5, 0.6667, 0.5469], ["C", 0.5, 0.1667, 0.5469], ["C", 0.6667, 0.5, 0.5469], ["C", 0.8333, 0.8333, 0.5469], ["C", 0.6667, 1.0, 0.5469], ["C", 0.8333, 0.3333, 0.5469], ["C", 0.0, 0.6667, 0.5469], ["C", 0.0, 0.1667, 0.5469], ["Si", 0.1667, 0.5, 0.5042], ["Si", 0.3333, 0.8333, 0.5042], ["Si", 0.1667, 1.0, 0.5042], ["Si", 0.3333, 0.3333, 0.5042], ["Si", 0.5, 0.6667, 0.5042], ["Si", 0.5, 0.1667, 0.5042], ["Si", 0.6667, 0.5, 0.5042], ["Si", 0.8333, 0.8333, 0.5042], ["Si", 0.6667, 1.0, 0.5042], ["Si", 0.8333, 0.3333, 0.5042], ["Si", 0.0, 0.6667, 0.5042], ["Si", 0.0, 0.1667, 0.5042], ["C", 0.1667, 0.6667, 0.49], ["C", 0.3333, 0.0, 0.49], ["C", 0.1667, 0.1667, 0.49], ["C", 0.3333, 0.5, 0.49], ["C", 0.5, 0.8333, 0.49], ["C", 0.5, 0.3333, 0.49], ["C", 0.6667, 0.6667, 0.49], ["C", 0.8333, 0.0, 0.49], ["C", 0.6667, 0.1667, 0.49], ["C", 0.8333, 0.5, 0.49], ["C", 0.0, 0.8333, 0.49], ["C", 0.0, 0.3333, 0.49], ["Si", 0.1667, 0.6667, 0.4474], ["Si", 0.3333, 0.0, 0.4474], ["Si", 0.1667, 0.1667, 0.4474], ["Si", 0.3333, 0.5, 0.4474], ["Si", 0.5, 0.8333, 0.4474], ["Si", 0.5, 0.3333, 0.4474], ["Si", 0.6667, 0.6667, 0.4474], ["Si", 0.8333, 0.0, 0.4474], ["Si", 0.6667, 0.1667, 0.4474], ["Si", 0.8333, 0.5, 0.4474], ["Si", 0.0, 0.8333, 0.4474], ["Si", 0.0, 0.3333, 0.4474], ["C", 1.0, 0.5, 0.4334], ["C", 0.1667, 0.8333, 0.4334], ["C", 0.0, 0.0, 0.4334], ["C", 0.1667, 0.3333, 0.4334], ["C", 0.3333, 0.6667, 0.4334], ["C", 0.3333, 0.1667, 0.4334], ["C", 0.5, 0.5, 0.4334], ["C", 0.6667, 0.8333, 0.4334], ["C", 0.5, 1.0, 0.4334], ["C", 0.6667, 0.3333, 0.4334], ["C", 0.8333, 0.6667, 0.4334], ["C", 0.8333, 0.1667, 0.4334], ["Si", 1.0, 0.5, 0.3907], ["Si", 0.1667, 0.8333, 0.3907], ["Si", 0.0, 0.0, 0.3907], ["Si", 0.1667, 0.3333, 0.3907], ["Si", 0.3333, 0.6667, 0.3907], ["Si", 0.3333, 0.1667, 0.3907], ["Si", 0.5, 0.5, 0.3907], ["Si", 0.6667, 0.8333, 0.3907], ["Si", 0.5, 1.0, 0.3907], ["Si", 0.6667, 0.3333, 0.3907], ["Si", 0.8333, 0.6667, 0.3907], ["Si", 0.8333, 0.1667, 0.3907], ["C", 0.1667, 0.6667, 0.3765], ["C", 0.3333, 0.0, 0.3765], ["C", 0.1667, 0.1667, 0.3765], ["C", 0.3333, 0.5, 0.3765], ["C", 0.5, 0.8333, 0.3765], ["C", 0.5, 0.3333, 0.3765], ["C", 0.6667, 0.6667, 0.3765], ["C", 0.8333, 0.0, 0.3765], ["C", 0.6667, 0.1667, 0.3765], ["C", 0.8333, 0.5, 0.3765], ["C", 0.0, 0.8333, 0.3765], ["C", 0.0, 0.3333, 0.3765], ["H", 0.1667, 0.6667, 0.3523], ["H", 0.3333, 0.0, 0.3523], ["H", 0.1667, 0.1667, 0.3523], ["H", 0.3333, 0.5, 0.3523], ["H", 0.5, 0.8333, 0.3523], ["H", 0.5, 0.3333, 0.3523], ["H", 0.6667, 0.6667, 0.3523], ["H", 0.8333, 0.0, 0.3523], ["H", 0.6667, 0.1667, 0.3523], ["H", 0.8333, 0.5, 0.3523], ["H", 0.0, 0.8333, 0.3523], ["H", 0.0, 0.3333, 0.3523], ["Si", 0.0049, 0.5017, 0.0002], ["Si", 0.1715, 0.8353, 0.002], ["Si", 0.0011, 0.9976, 0.0012], ["Si", 0.1664, 0.3258, 0.9979], ["Si", 0.3322, 0.6649, 0.9977], ["Si", 0.3328, 0.166, 0.9988], ["Si", 0.5086, 0.5073, 0.9971], ["Si", 0.6676, 0.8355, 0.0002], ["Si", 0.5022, 0.0071, 0.0001], ["Si", 0.6749, 0.3369, 0.9991], ["Si", 0.8377, 0.6674, 0.0012], ["Si", 0.8349, 0.1671, 0.9998], ["C", 0.1703, 0.6677, 0.0146], ["C", 0.336, 0.0031, 0.0152], ["C", 0.1679, 0.1638, 0.0147], ["C", 0.3355, 0.4985, 0.0119], ["C", 0.4997, 0.8349, 0.013], ["C", 0.5036, 0.3355, 0.0115], ["C", 0.6707, 0.6703, 0.0143], ["C", 0.835, 0.0009, 0.0143], ["C", 0.6707, 0.1698, 0.0145], ["C", 0.8362, 0.501, 0.0149], ["C", 0.0026, 0.8332, 0.0154], ["C", 0.0028, 0.3327, 0.0136], ["Si", 0.1676, 0.6666, 0.0567], ["Si", 0.3339, 0.0009, 0.057], ["Si", 0.1672, 0.1664, 0.0567], ["Si", 0.3337, 0.4995, 0.0553], ["Si", 0.4994, 0.8332, 0.056], ["Si", 0.5005, 0.3339, 0.0555], ["Si", 0.6669, 0.667, 0.0566], ["Si", 0.8336, 0.0003, 0.0568], ["Si", 0.6675, 0.1675, 0.0567], ["Si", 0.8335, 0.4998, 0.0569], ["Si", 0.0004, 0.8333, 0.0573], ["Si", 0.0007, 0.3331, 0.0562], ["C", 0.1667, 0.5, 0.0708], ["C", 0.3333, 0.8333, 0.0708], ["C", 0.1667, 1.0, 0.0708], ["C", 0.3333, 0.3333, 0.0708], ["C", 0.5, 0.6667, 0.0708], ["C", 0.5, 0.1667, 0.0708], ["C", 0.6667, 0.5, 0.0708], ["C", 0.8333, 0.8333, 0.0708], ["C", 0.6667, 1.0, 0.0708], ["C", 0.8333, 0.3333, 0.0708], ["C", 0.0, 0.6667, 0.0708], ["C", 0.0, 0.1667, 0.0708], ["Si", 0.1667, 0.5, 0.1135], ["Si", 0.3333, 0.8333, 0.1135], ["Si", 0.1667, 1.0, 0.1135], ["Si", 0.3333, 0.3333, 0.1135], ["Si", 0.5, 0.6667, 0.1135], ["Si", 0.5, 0.1667, 0.1135], ["Si", 0.6667, 0.5, 0.1135], ["Si", 0.8333, 0.8333, 0.1135], ["Si", 0.6667, 1.0, 0.1135], ["Si", 0.8333, 0.3333, 0.1135], ["Si", 0.0, 0.6667, 0.1135], ["Si", 0.0, 0.1667, 0.1135], ["C", 0.1667, 0.6667, 0.1277], ["C", 0.3333, 0.0, 0.1277], ["C", 0.1667, 0.1667, 0.1277], ["C", 0.3333, 0.5, 0.1277], ["C", 0.5, 0.8333, 0.1277], ["C", 0.5, 0.3333, 0.1277], ["C", 0.6667, 0.6667, 0.1277], ["C", 0.8333, 0.0, 0.1277], ["C", 0.6667, 0.1667, 0.1277], ["C", 0.8333, 0.5, 0.1277], ["C", 0.0, 0.8333, 0.1277], ["C", 0.0, 0.3333, 0.1277], ["Si", 0.1667, 0.6667, 0.1703], ["Si", 0.3333, 0.0, 0.1703], ["Si", 0.1667, 0.1667, 0.1703], ["Si", 0.3333, 0.5, 0.1703], ["Si", 0.5, 0.8333, 0.1703], ["Si", 0.5, 0.3333, 0.1703], ["Si", 0.6667, 0.6667, 0.1703], ["Si", 0.8333, 0.0, 0.1703], ["Si", 0.6667, 0.1667, 0.1703], ["Si", 0.8333, 0.5, 0.1703], ["Si", 0.0, 0.8333, 0.1703], ["Si", 0.0, 0.3333, 0.1703], ["C", 1.0, 0.5, 0.1843], ["C", 0.1667, 0.8333, 0.1843], ["C", 0.0, 0.0, 0.1843], ["C", 0.1667, 0.3333, 0.1843], ["C", 0.3333, 0.6667, 0.1843], ["C", 0.3333, 0.1667, 0.1843], ["C", 0.5, 0.5, 0.1843], ["C", 0.6667, 0.8333, 0.1843], ["C", 0.5, 1.0, 0.1843], ["C", 0.6667, 0.3333, 0.1843], ["C", 0.8333, 0.6667, 0.1843], ["C", 0.8333, 0.1667, 0.1843], ["Si", 1.0, 0.5, 0.227], ["Si", 0.1667, 0.8333, 0.227], ["Si", 0.0, 0.0, 0.227], ["Si", 0.1667, 0.3333, 0.227], ["Si", 0.3333, 0.6667, 0.227], ["Si", 0.3333, 0.1667, 0.227], ["Si", 0.5, 0.5, 0.227], ["Si", 0.6667, 0.8333, 0.227], ["Si", 0.5, 1.0, 0.227], ["Si", 0.6667, 0.3333, 0.227], ["Si", 0.8333, 0.6667, 0.227], ["Si", 0.8333, 0.1667, 0.227], ["C", 0.1667, 0.6667, 0.2412], ["C", 0.3333, 0.0, 0.2412], ["C", 0.1667, 0.1667, 0.2412], ["C", 0.3333, 0.5, 0.2412], ["C", 0.5, 0.8333, 0.2412], ["C", 0.5, 0.3333, 0.2412], ["C", 0.6667, 0.6667, 0.2412], ["C", 0.8333, 0.0, 0.2412], ["C", 0.6667, 0.1667, 0.2412], ["C", 0.8333, 0.5, 0.2412], ["C", 0.0, 0.8333, 0.2412], ["C", 0.0, 0.3333, 0.2412], ["H", 0.1667, 0.6667, 0.2653], ["H", 0.3333, 0.0, 0.2653], ["H", 0.1667, 0.1667, 0.2653], ["H", 0.3333, 0.5, 0.2653], ["H", 0.5, 0.8333, 0.2653], ["H", 0.5, 0.3333, 0.2653], ["H", 0.6667, 0.6667, 0.2653], ["H", 0.8333, 0.0, 0.2653], ["H", 0.6667, 0.1667, 0.2653], ["H", 0.8333, 0.5, 0.2653], ["H", 0.0, 0.8333, 0.2653], ["H", 0.0, 0.3333, 0.2653], ["O", 0.8287, 0.3597, 0.9137], ["O", 0.0132, 0.5034, 0.6537], ["Al", 0.6578, 0.0534, 0.7906], ["O", 0.2255, 0.6166, 0.8887], ["O", 0.0207, 0.9524, 0.7603], ["Al", 0.4672, 0.9665, 0.7369], ["Al", 0.4816, 0.7071, 0.7201], ["O", 0.9068, 0.7772, 0.8688], ["O", 0.4918, 0.8666, 0.7051], ["O", 0.3743, 0.0193, 0.7094], ["Al", 0.8072, 0.9974, 0.9374], ["O", 0.0646, 0.0661, 0.8656], ["O", 0.6876, 0.0415, 0.9165], ["O", 0.5417, 0.5387, 0.9614], ["Al", 0.8378, 0.4695, 0.7492], ["Al", 0.694, 0.1965, 0.9376], ["Al", 0.6033, 0.8456, 0.8438], ["Al", 0.4973, 0.3766, 0.7637], ["O", 0.8141, 0.1476, 0.9629], ["O", 0.3219, 0.176, 0.6544], ["O", 0.1686, 0.3279, 0.6545], ["O", 0.6707, 0.8416, 0.9629], ["O", 0.9236, 0.6986, 0.8078], ["O", 0.3407, 0.4458, 0.8534], ["O", 0.7499, 0.173, 0.7042], ["O", 0.5837, 0.8851, 0.806], ["Al", 0.4852, 0.4835, 0.8242], ["O", 0.1724, 0.6979, 0.7018], ["Al", 0.0247, 0.7185, 0.8836], ["O", 0.6353, 0.0611, 0.753], ["O", 0.8569, 0.3658, 0.8194], ["O", 0.948, 0.8182, 0.7046], ["Al", 0.4749, 0.4949, 0.6929], ["O", 0.3643, 0.185, 0.7573], ["Al", 0.9876, 0.9938, 0.7205], ["O", 0.0074, 0.0165, 0.6528], ["Sn", 0.6582, 0.3314, 0.8187], ["O", 0.3645, 0.8649, 0.919], ["O", 0.6754, 0.8491, 0.655], ["Sn", 0.2407, 0.6757, 0.7804], ["O", 0.4638, 0.3617, 0.7183], ["Al", 0.9195, 0.7736, 0.7749], ["O", 0.1658, 0.1251, 0.7056], ["Al", 0.5232, 0.9846, 0.899], ["Al", 0.3263, 0.6803, 0.9228], ["Al", 0.6209, 0.6881, 0.9362], ["O", 0.1596, 0.9874, 0.9215], ["O", 0.0274, 0.3405, 0.867], ["O", 0.9689, 0.0989, 0.9146], ["O", 0.5027, 0.5279, 0.7823], ["O", 0.2357, 0.2973, 0.9065], ["Al", 0.8871, 0.9239, 0.8821], ["O", 0.8203, 0.1596, 0.6527], ["O", 0.8567, 0.6711, 0.9643], ["Al", 0.2913, 0.7616, 0.8629], ["Al", 0.8983, 0.0115, 0.7744], ["O", 0.5436, 0.428, 0.8964], ["O", 0.3245, 0.6611, 0.9616], ["O", 0.959, 0.1277, 0.7427], ["O", 0.3385, 0.5433, 0.7042], ["Al", 0.5273, 0.2655, 0.885], ["O", 0.1528, 0.2877, 0.9627], ["O", 0.5171, 0.142, 0.9139], ["O", 0.4816, 0.8839, 0.865], ["O", 0.8179, 0.6837, 0.6553], ["Al", 0.8434, 0.6394, 0.8414], ["Al", 0.001, 0.6874, 0.7107], ["Al", 0.9544, 0.316, 0.796], ["Al", 0.6975, 0.0073, 0.6801], ["O", 0.9312, 0.5569, 0.863], ["O", 0.7066, 0.3472, 0.962], ["O", 0.1996, 0.8569, 0.6548], ["O", 0.3775, 0.1554, 0.8636], ["O", 0.1758, 0.8512, 0.9652], ["O", 0.8195, 0.9575, 0.7], ["Sn", 0.352, 0.0752, 0.7942], ["Al", 0.8697, 0.3729, 0.8727], ["O", 0.3124, 0.6693, 0.6558], ["O", 0.8501, 0.1201, 0.7963], ["O", 0.0066, 0.5066, 0.9643], ["O", 0.1897, 0.8491, 0.868], ["O", 0.8517, 0.4956, 0.7086], ["Sn", 0.8405, 0.349, 0.6774], ["Al", 0.2026, 0.0231, 0.8567], ["O", 0.6762, 0.3359, 0.6541], ["O", 0.6619, 0.507, 0.8356], ["O", 0.2588, 0.6585, 0.83], ["O", 0.4643, 0.6325, 0.9119], ["Al", 0.397, 0.4528, 0.8932], ["O", 0.4936, 0.4919, 0.6547], ["Al", 0.1612, 0.1658, 0.6674], ["O", 0.3409, 0.9088, 0.7688], ["Al", 0.3367, 0.8688, 0.6801], ["O", 0.6756, 0.4014, 0.7693], ["O", 0.9129, 0.3576, 0.7587], ["O", 0.9921, 0.981, 0.9638], ["Al", 0.1886, 0.4709, 0.8429], ["O", 0.4997, 0.0387, 0.9643], ["O", 0.9844, 0.6779, 0.9207], ["Al", 0.9076, 0.2444, 0.7283], ["Al", 0.0169, 0.8327, 0.9442], ["O", 0.1809, 0.989, 0.8176], ["O", 0.5547, 0.1221, 0.8077], ["O", 0.765, 0.9439, 0.8608], ["Al", 0.3316, 0.9999, 0.9406], ["O", 0.6774, 0.2795, 0.8633], ["O", 0.5578, 0.6746, 0.8288], ["O", 0.5079, 0.989, 0.6559], ["O", 0.9547, 0.661, 0.7508], ["Al", 0.074, 0.2177, 0.8848], ["Al", 0.3425, 0.1644, 0.7175], ["Al", 0.8766, 0.5065, 0.9409], ["O", 0.7885, 0.8282, 0.9177], ["Al", 0.1582, 0.1555, 0.9378], ["O", 0.4531, 0.3022, 0.8075], ["Al", 0.578, 0.7251, 0.788], ["Al", 0.1817, 0.5395, 0.685], ["O", 0.1314, 0.3943, 0.8069], ["Al", 0.7829, 0.7871, 0.6827], ["O", 0.6171, 0.6689, 0.7055], ["O", 0.3149, 0.1505, 0.9617], ["O", 0.4602, 0.7287, 0.7584], ["O", 0.7685, 0.8185, 0.777], ["O", 0.0258, 0.3765, 0.7013]]}, "structure_after_r2scan": {"lattice_angstrom": [[9.228, 5.328, 0.0], [-9.228, 5.328, 0.0], [0.0, 0.0, 44.367]], "sites_fractional": [["Si", 0.0022, 0.5029, 0.6169], ["Si", 0.1704, 0.8381, 0.619], ["Si", 0.9986, 0.9999, 0.6166], ["Si", 0.166, 0.3336, 0.6176], ["Si", 0.3292, 0.6674, 0.6194], ["Si", 0.3338, 0.1686, 0.6186], ["Si", 0.4983, 0.4988, 0.6189], ["Si", 0.665, 0.833, 0.618], ["Si", 0.5019, 0.9997, 0.6194], ["Si", 0.6667, 0.3336, 0.6179], ["Si", 0.8299, 0.6696, 0.6196], ["Si", 0.8316, 0.164, 0.616], ["C", 0.1656, 0.6683, 0.6032], ["C", 0.3362, 0.0026, 0.6041], ["C", 0.1663, 0.167, 0.6026], ["C", 0.3312, 0.501, 0.6043], ["C", 0.4969, 0.831, 0.6041], ["C", 0.4997, 0.3331, 0.6039], ["C", 0.6626, 0.6656, 0.6037], ["C", 0.8305, 0.9973, 0.6025], ["C", 0.6646, 0.1652, 0.6031], ["C", 0.833, 0.5023, 0.6043], ["C", 0.9993, 0.832, 0.6041], ["C", 0.9986, 0.3328, 0.6032], ["Si", 0.167, 0.6676, 0.5612], ["Si", 0.3347, 0.0012, 0.5616], ["Si", 0.1673, 0.1673, 0.5609], ["Si", 0.3336, 0.501, 0.5616], ["Si", 0.4995, 0.833, 0.5616], ["Si", 0.5002, 0.3334, 0.5614], ["Si", 0.6663, 0.6668, 0.5614], ["Si", 0.833, 0.9996, 0.5607], ["Si", 0.6658, 0.1663, 0.5611], ["Si", 0.8338, 0.5013, 0.5616], ["Si", 0.0004, 0.833, 0.5616], ["Si", 0.0003, 0.3335, 0.5609], ["C", 0.1667, 0.5, 0.5469], ["C", 0.3333, 0.8333, 0.5469], ["C", 0.1667, 1.0, 0.5469], ["C", 0.3333, 0.3333, 0.5469], ["C", 0.5, 0.6667, 0.5469], ["C", 0.5, 0.1667, 0.5469], ["C", 0.6667, 0.5, 0.5469], ["C", 0.8333, 0.8333, 0.5469], ["C", 0.6667, 1.0, 0.5469], ["C", 0.8333, 0.3333, 0.5469], ["C", 0.0, 0.6667, 0.5469], ["C", 0.0, 0.1667, 0.5469], ["Si", 0.1667, 0.5, 0.5042], ["Si", 0.3333, 0.8333, 0.5042], ["Si", 0.1667, 1.0, 0.5042], ["Si", 0.3333, 0.3333, 0.5042], ["Si", 0.5, 0.6667, 0.5042], ["Si", 0.5, 0.1667, 0.5042], ["Si", 0.6667, 0.5, 0.5042], ["Si", 0.8333, 0.8333, 0.5042], ["Si", 0.6667, 1.0, 0.5042], ["Si", 0.8333, 0.3333, 0.5042], ["Si", 0.0, 0.6667, 0.5042], ["Si", 0.0, 0.1667, 0.5042], ["C", 0.1667, 0.6667, 0.49], ["C", 0.3333, 0.0, 0.49], ["C", 0.1667, 0.1667, 0.49], ["C", 0.3333, 0.5, 0.49], ["C", 0.5, 0.8333, 0.49], ["C", 0.5, 0.3333, 0.49], ["C", 0.6667, 0.6667, 0.49], ["C", 0.8333, 0.0, 0.49], ["C", 0.6667, 0.1667, 0.49], ["C", 0.8333, 0.5, 0.49], ["C", 0.0, 0.8333, 0.49], ["C", 0.0, 0.3333, 0.49], ["Si", 0.1667, 0.6667, 0.4474], ["Si", 0.3333, 0.0, 0.4474], ["Si", 0.1667, 0.1667, 0.4474], ["Si", 0.3333, 0.5, 0.4474], ["Si", 0.5, 0.8333, 0.4474], ["Si", 0.5, 0.3333, 0.4474], ["Si", 0.6667, 0.6667, 0.4474], ["Si", 0.8333, 0.0, 0.4474], ["Si", 0.6667, 0.1667, 0.4474], ["Si", 0.8333, 0.5, 0.4474], ["Si", 0.0, 0.8333, 0.4474], ["Si", 0.0, 0.3333, 0.4474], ["C", 1.0, 0.5, 0.4334], ["C", 0.1667, 0.8333, 0.4334], ["C", 0.0, 0.0, 0.4334], ["C", 0.1667, 0.3333, 0.4334], ["C", 0.3333, 0.6667, 0.4334], ["C", 0.3333, 0.1667, 0.4334], ["C", 0.5, 0.5, 0.4334], ["C", 0.6667, 0.8333, 0.4334], ["C", 0.5, 1.0, 0.4334], ["C", 0.6667, 0.3333, 0.4334], ["C", 0.8333, 0.6667, 0.4334], ["C", 0.8333, 0.1667, 0.4334], ["Si", 1.0, 0.5, 0.3907], ["Si", 0.1667, 0.8333, 0.3907], ["Si", 0.0, 0.0, 0.3907], ["Si", 0.1667, 0.3333, 0.3907], ["Si", 0.3333, 0.6667, 0.3907], ["Si", 0.3333, 0.1667, 0.3907], ["Si", 0.5, 0.5, 0.3907], ["Si", 0.6667, 0.8333, 0.3907], ["Si", 0.5, 1.0, 0.3907], ["Si", 0.6667, 0.3333, 0.3907], ["Si", 0.8333, 0.6667, 0.3907], ["Si", 0.8333, 0.1667, 0.3907], ["C", 0.1667, 0.6667, 0.3765], ["C", 0.3333, 0.0, 0.3765], ["C", 0.1667, 0.1667, 0.3765], ["C", 0.3333, 0.5, 0.3765], ["C", 0.5, 0.8333, 0.3765], ["C", 0.5, 0.3333, 0.3765], ["C", 0.6667, 0.6667, 0.3765], ["C", 0.8333, 0.0, 0.3765], ["C", 0.6667, 0.1667, 0.3765], ["C", 0.8333, 0.5, 0.3765], ["C", 0.0, 0.8333, 0.3765], ["C", 0.0, 0.3333, 0.3765], ["H", 0.1667, 0.6667, 0.3523], ["H", 0.3333, 0.0, 0.3523], ["H", 0.1667, 0.1667, 0.3523], ["H", 0.3333, 0.5, 0.3523], ["H", 0.5, 0.8333, 0.3523], ["H", 0.5, 0.3333, 0.3523], ["H", 0.6667, 0.6667, 0.3523], ["H", 0.8333, 0.0, 0.3523], ["H", 0.6667, 0.1667, 0.3523], ["H", 0.8333, 0.5, 0.3523], ["H", 0.0, 0.8333, 0.3523], ["H", 0.0, 0.3333, 0.3523], ["Si", 0.0026, 0.5, 0.9999], ["Si", 0.1705, 0.8339, 0.002], ["Si", 0.0003, 0.9957, 0.0012], ["Si", 0.1655, 0.3258, 0.9981], ["Si", 0.3309, 0.6643, 0.998], ["Si", 0.3314, 0.1653, 0.9987], ["Si", 0.5071, 0.5068, 0.9971], ["Si", 0.666, 0.8344, 1.0], ["Si", 0.5014, 0.007, 0.0001], ["Si", 0.6722, 0.3359, 0.9994], ["Si", 0.8368, 0.667, 0.0012], ["Si", 0.8314, 0.1646, 0.9994], ["C", 0.1677, 0.6652, 0.0146], ["C", 0.3343, 0.0015, 0.0152], ["C", 0.1662, 0.162, 0.015], ["C", 0.3335, 0.497, 0.0122], ["C", 0.498, 0.8338, 0.0129], ["C", 0.501, 0.3343, 0.0117], ["C", 0.669, 0.6691, 0.0142], ["C", 0.8334, 0.9992, 0.014], ["C", 0.6685, 0.1687, 0.0148], ["C", 0.8341, 0.4995, 0.015], ["C", 0.0016, 0.8314, 0.0157], ["C", 1.0, 0.3305, 0.0134], ["Si", 0.1674, 0.6665, 0.0567], ["Si", 0.3339, 0.001, 0.0569], ["Si", 0.1671, 0.1665, 0.0567], ["Si", 0.3337, 0.4997, 0.0554], ["Si", 0.4995, 0.8336, 0.0559], ["Si", 0.5003, 0.334, 0.0555], ["Si", 0.6672, 0.6673, 0.0565], ["Si", 0.8336, 0.0003, 0.0565], ["Si", 0.6675, 0.1677, 0.0567], ["Si", 0.8337, 0.5, 0.0568], ["Si", 0.0005, 0.8333, 0.0573], ["Si", 0.0003, 0.333, 0.056], ["C", 0.1667, 0.5, 0.0708], ["C", 0.3333, 0.8333, 0.0708], ["C", 0.1667, 1.0, 0.0708], ["C", 0.3333, 0.3333, 0.0708], ["C", 0.5, 0.6667, 0.0708], ["C", 0.5, 0.1667, 0.0708], ["C", 0.6667, 0.5, 0.0708], ["C", 0.8333, 0.8333, 0.0708], ["C", 0.6667, 1.0, 0.0708], ["C", 0.8333, 0.3333, 0.0708], ["C", 0.0, 0.6667, 0.0708], ["C", 0.0, 0.1667, 0.0708], ["Si", 0.1667, 0.5, 0.1135], ["Si", 0.3333, 0.8333, 0.1135], ["Si", 0.1667, 1.0, 0.1135], ["Si", 0.3333, 0.3333, 0.1135], ["Si", 0.5, 0.6667, 0.1135], ["Si", 0.5, 0.1667, 0.1135], ["Si", 0.6667, 0.5, 0.1135], ["Si", 0.8333, 0.8333, 0.1135], ["Si", 0.6667, 1.0, 0.1135], ["Si", 0.8333, 0.3333, 0.1135], ["Si", 0.0, 0.6667, 0.1135], ["Si", 0.0, 0.1667, 0.1135], ["C", 0.1667, 0.6667, 0.1277], ["C", 0.3333, 0.0, 0.1277], ["C", 0.1667, 0.1667, 0.1277], ["C", 0.3333, 0.5, 0.1277], ["C", 0.5, 0.8333, 0.1277], ["C", 0.5, 0.3333, 0.1277], ["C", 0.6667, 0.6667, 0.1277], ["C", 0.8333, 0.0, 0.1277], ["C", 0.6667, 0.1667, 0.1277], ["C", 0.8333, 0.5, 0.1277], ["C", 0.0, 0.8333, 0.1277], ["C", 0.0, 0.3333, 0.1277], ["Si", 0.1667, 0.6667, 0.1703], ["Si", 0.3333, 0.0, 0.1703], ["Si", 0.1667, 0.1667, 0.1703], ["Si", 0.3333, 0.5, 0.1703], ["Si", 0.5, 0.8333, 0.1703], ["Si", 0.5, 0.3333, 0.1703], ["Si", 0.6667, 0.6667, 0.1703], ["Si", 0.8333, 0.0, 0.1703], ["Si", 0.6667, 0.1667, 0.1703], ["Si", 0.8333, 0.5, 0.1703], ["Si", 0.0, 0.8333, 0.1703], ["Si", 0.0, 0.3333, 0.1703], ["C", 1.0, 0.5, 0.1843], ["C", 0.1667, 0.8333, 0.1843], ["C", 0.0, 0.0, 0.1843], ["C", 0.1667, 0.3333, 0.1843], ["C", 0.3333, 0.6667, 0.1843], ["C", 0.3333, 0.1667, 0.1843], ["C", 0.5, 0.5, 0.1843], ["C", 0.6667, 0.8333, 0.1843], ["C", 0.5, 1.0, 0.1843], ["C", 0.6667, 0.3333, 0.1843], ["C", 0.8333, 0.6667, 0.1843], ["C", 0.8333, 0.1667, 0.1843], ["Si", 1.0, 0.5, 0.227], ["Si", 0.1667, 0.8333, 0.227], ["Si", 0.0, 0.0, 0.227], ["Si", 0.1667, 0.3333, 0.227], ["Si", 0.3333, 0.6667, 0.227], ["Si", 0.3333, 0.1667, 0.227], ["Si", 0.5, 0.5, 0.227], ["Si", 0.6667, 0.8333, 0.227], ["Si", 0.5, 1.0, 0.227], ["Si", 0.6667, 0.3333, 0.227], ["Si", 0.8333, 0.6667, 0.227], ["Si", 0.8333, 0.1667, 0.227], ["C", 0.1667, 0.6667, 0.2412], ["C", 0.3333, 0.0, 0.2412], ["C", 0.1667, 0.1667, 0.2412], ["C", 0.3333, 0.5, 0.2412], ["C", 0.5, 0.8333, 0.2412], ["C", 0.5, 0.3333, 0.2412], ["C", 0.6667, 0.6667, 0.2412], ["C", 0.8333, 0.0, 0.2412], ["C", 0.6667, 0.1667, 0.2412], ["C", 0.8333, 0.5, 0.2412], ["C", 0.0, 0.8333, 0.2412], ["C", 0.0, 0.3333, 0.2412], ["H", 0.1667, 0.6667, 0.2653], ["H", 0.3333, 0.0, 0.2653], ["H", 0.1667, 0.1667, 0.2653], ["H", 0.3333, 0.5, 0.2653], ["H", 0.5, 0.8333, 0.2653], ["H", 0.5, 0.3333, 0.2653], ["H", 0.6667, 0.6667, 0.2653], ["H", 0.8333, 0.0, 0.2653], ["H", 0.6667, 0.1667, 0.2653], ["H", 0.8333, 0.5, 0.2653], ["H", 0.0, 0.8333, 0.2653], ["H", 0.0, 0.3333, 0.2653], ["O", 0.8129, 0.348, 0.914], ["O", 0.0099, 0.4958, 0.654], ["Al", 0.6279, 0.0268, 0.7898], ["O", 0.1995, 0.6084, 0.8913], ["O", 0.002, 0.935, 0.7606], ["Al", 0.4424, 0.949, 0.736], ["Al", 0.4678, 0.6931, 0.7198], ["O", 0.88, 0.7471, 0.8689], ["O", 0.4694, 0.8479, 0.7056], ["O", 0.3581, 0.005, 0.7081], ["Al", 0.791, 0.9921, 0.936], ["O", 0.0386, 0.0404, 0.8678], ["O", 0.6726, 0.0362, 0.9154], ["O", 0.5371, 0.5369, 0.9614], ["Al", 0.8198, 0.4525, 0.7492], ["Al", 0.6754, 0.1856, 0.9384], ["Al", 0.5777, 0.823, 0.8428], ["Al", 0.4795, 0.3569, 0.7633], ["O", 0.8011, 0.1401, 0.9629], ["O", 0.3162, 0.1722, 0.655], ["O", 0.1637, 0.324, 0.6546], ["O", 0.6651, 0.838, 0.9626], ["O", 0.8981, 0.6813, 0.8079], ["O", 0.3201, 0.4259, 0.8528], ["O", 0.7428, 0.1629, 0.7042], ["O", 0.553, 0.8581, 0.8051], ["Al", 0.4656, 0.4618, 0.8239], ["O", 0.1595, 0.684, 0.7021], ["Al", 0.0057, 0.6947, 0.883], ["O", 0.6074, 0.0437, 0.7526], ["O", 0.8324, 0.341, 0.8191], ["O", 0.9382, 0.8067, 0.7051], ["Al", 0.4667, 0.484, 0.6927], ["O", 0.3482, 0.1658, 0.7561], ["Al", 0.9785, 0.983, 0.7207], ["O", 0.0025, 0.0119, 0.6527], ["Sn", 0.6326, 0.3024, 0.8188], ["O", 0.3566, 0.8597, 0.9196], ["O", 0.6718, 0.8437, 0.6549], ["Sn", 0.225, 0.656, 0.7791], ["O", 0.452, 0.3484, 0.7179], ["Al", 0.8983, 0.7555, 0.7747], ["O", 0.1545, 0.1159, 0.7056], ["Al", 0.5078, 0.9761, 0.8975], ["Al", 0.3115, 0.6736, 0.9233], ["Al", 0.6052, 0.6825, 0.9356], ["O", 0.1549, 0.9815, 0.9216], ["O", 0.0087, 0.3203, 0.8673], ["O", 0.9613, 0.1011, 0.9182], ["O", 0.4827, 0.5063, 0.7822], ["O", 0.2214, 0.2829, 0.9062], ["Al", 0.8571, 0.8926, 0.8792], ["O", 0.8194, 0.1561, 0.6527], ["O", 0.8558, 0.6704, 0.9645], ["Al", 0.2684, 0.7394, 0.8626], ["Al", 0.877, 0.9928, 0.7736], ["O", 0.5256, 0.4142, 0.8957], ["O", 0.3208, 0.6573, 0.962], ["O", 0.9479, 0.1159, 0.7432], ["O", 0.3283, 0.5299, 0.7032], ["Al", 0.5071, 0.2508, 0.8848], ["O", 0.1519, 0.2854, 0.9632], ["O", 0.4986, 0.1318, 0.9143], ["O", 0.4591, 0.8636, 0.8648], ["O", 0.8134, 0.6782, 0.6554], ["Al", 0.8195, 0.6119, 0.841], ["Al", 0.9892, 0.6741, 0.7113], ["Al", 0.9276, 0.2902, 0.7953], ["Al", 0.6956, 0.0031, 0.6792], ["O", 0.9106, 0.5333, 0.8625], ["O", 0.6994, 0.3439, 0.9624], ["O", 0.193, 0.8494, 0.6547], ["O", 0.3575, 0.136, 0.8638], ["O", 0.1755, 0.8467, 0.9653], ["O", 0.8109, 0.9476, 0.7002], ["Sn", 0.3245, 0.0539, 0.7934], ["Al", 0.8495, 0.3512, 0.8732], ["O", 0.3077, 0.6683, 0.6561], ["O", 0.8202, 0.0949, 0.7953], ["O", 0.9993, 0.5009, 0.9641], ["O", 0.1674, 0.8292, 0.8667], ["O", 0.8397, 0.4829, 0.7086], ["Sn", 0.8344, 0.3404, 0.6775], ["Al", 0.182, 0.0047, 0.8572], ["O", 0.6719, 0.3299, 0.6543], ["O", 0.6384, 0.4784, 0.8359], ["O", 0.2344, 0.6305, 0.8304], ["O", 0.4455, 0.6196, 0.9117], ["Al", 0.3791, 0.4394, 0.8929], ["O", 0.4913, 0.4889, 0.6547], ["Al", 0.1541, 0.1609, 0.6676], ["O", 0.3143, 0.8863, 0.7679], ["Al", 0.3275, 0.853, 0.6793], ["O", 0.657, 0.3814, 0.7691], ["O", 0.8954, 0.3411, 0.7583], ["O", 0.996, 0.9761, 0.9642], ["Al", 0.1645, 0.4419, 0.841], ["O", 0.5, 0.0411, 0.9643], ["O", 0.9743, 0.6687, 0.9207], ["Al", 0.9013, 0.2348, 0.7279], ["Al", 0.018, 0.8265, 0.9443], ["O", 0.1574, 0.9774, 0.8179], ["O", 0.5248, 0.093, 0.8081], ["O", 0.7422, 0.9247, 0.8587], ["Al", 0.3275, 0.9991, 0.9402], ["O", 0.6556, 0.2543, 0.8639], ["O", 0.5409, 0.6534, 0.8287], ["O", 0.5073, 0.9832, 0.6563], ["O", 0.9375, 0.6442, 0.7512], ["Al", 0.055, 0.1988, 0.886], ["Al", 0.3313, 0.1522, 0.7162], ["Al", 0.8669, 0.497, 0.9408], ["O", 0.7668, 0.822, 0.9157], ["Al", 0.1439, 0.1454, 0.9385], ["O", 0.431, 0.2795, 0.8067], ["Al", 0.5579, 0.7022, 0.7876], ["Al", 0.1723, 0.5292, 0.6845], ["O", 0.1039, 0.3611, 0.8061], ["Al", 0.774, 0.7772, 0.683], ["O", 0.607, 0.6588, 0.7057], ["O", 0.3106, 0.1464, 0.9619], ["O", 0.4385, 0.7043, 0.7581], ["O", 0.7471, 0.7997, 0.776], ["O", 0.0188, 0.3668, 0.7015]]}, "definitions": "The barrier for holes is the channel's valence edge less the insulator's, and that for electrons is the insulator's conduction edge less the channel's. By our own rule, the glass's valence edge passes over one filled level for every 20 anions, which in oxides usually puts it 0.2 to 0.7 eV under the highest, and with nitrogen can put it further. Its conduction edge passes over up to as many empty levels that are spread over fewer than ten atoms.", "notes_on_the_results": {"why_null": "Most of this design's stacks have no gap, so charge can cross their interfaces and pin the line-up. The mean barriers are left null, as are those of each stack with no gap."}, "run_times": ["r²SCAN and HSE06 on the channel's crystal (8 atoms): 8 s on 16 vCPUs (Intel Xeon).", "melt, quench and vibrations of the glass with PET-MAD, 6 runs (125 atoms): 1,728 to 5,541 s each on 4 vCPUs (AMD EPYC, Intel Xeon).", "r²SCAN relaxation of the glass in the DFT code, 6 runs (125 atoms): 141 to 239 s each on 16 vCPUs (AMD EPYC).", "levels of the glass in the DFT code, once with HSE06 and twice with dielectric-dependent PBE0, 6 runs (125 atoms): 172 to 336 s each on 16 vCPUs (AMD EPYC, Intel Xeon).", "melt and quench of the insulator on the channel with PET-MAD, 10 runs (292 atoms): 1,385 to 2,320 s each on 16 vCPUs (AMD EPYC).", "r²SCAN relaxation of the stack in the DFT code, 10 runs (388 atoms): 195 to 873 s each on 16 vCPUs (AMD EPYC, Intel Xeon)."]}